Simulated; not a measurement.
{"material": "amorphous Y₆₄Hf₃₆ oxide", "nominal_atomic_percent": {"Hf": 13.43, "O": 62.69, "Y": 23.88}, "how_its_cells_were_made": "The learned potential PET-MAD-S 1.6 cooled 6 melts of about 100 atoms (starting temperature 4200 to 4500 K) at 97 to 880 K/ps, with its pressure corrected to DFT's, to 45% of their starting temperature, and then to 300 K in a few ps. VASP, in r²SCAN+rVV10 without spin, then relaxed each glass's atoms and volume at 0 K. Springs kept the hot anions from pairing. So fast a quench leaves more disorder than a real glass has, and the composition may really crystallise or unmix.", "cell": "Number 5 of 6. One cell's values scatter about the glass's.", "atoms_in_the_cell": {"Hf": 13, "O": 62, "Y": 24}, "structure": {"method": "A learned potential's quench, last relaxed in r²SCAN+rVV10 by our DFT code.", "cubic_cell_side_angstrom": 11.0, "positions_angstrom": {"Hf": [[8.46, 2.98, 9.79], [10.21, 4.81, 5.21], [6.1, 5.54, 2.21], [7.32, 8.64, 2.24], [5.37, 8.58, 10.34], [4.0, 8.87, 2.22], [4.16, 2.22, 3.05], [1.02, 2.74, 3.26], [9.24, 9.32, 10.84], [9.72, 0.01, 4.48], [1.3, 8.05, 4.17], [5.26, 3.31, 10.9], [6.3, 0.6, 1.45]], "O": [[0.4, 4.39, 2.16], [3.2, 4.0, 0.16], [10.42, 1.3, 3.12], [2.81, 9.44, 3.76], [7.51, 1.47, 8.89], [2.58, 4.48, 8.11], [1.67, 7.75, 2.17], [2.84, 10.09, 0.98], [10.55, 6.58, 4.22], [6.87, 4.21, 9.5], [7.79, 6.85, 3.17], [1.78, 7.36, 8.65], [4.58, 2.29, 9.16], [5.62, 9.65, 1.14], [9.61, 10.41, 9.01], [4.55, 1.56, 0.86], [9.01, 7.74, 1.08], [7.9, 4.81, 1.35], [5.4, 3.61, 2.13], [8.05, 10.37, 1.28], [5.7, 8.79, 3.62], [10.94, 10.11, 0.63], [4.66, 10.84, 6.22], [6.35, 3.32, 6.88], [8.46, 5.08, 6.01], [5.02, 2.38, 4.79], [0.39, 3.18, 5.15], [7.41, 8.83, 10.02], [1.58, 10.34, 9.37], [2.6, 1.82, 6.7], [10.51, 8.11, 9.79], [2.32, 1.2, 3.75], [7.2, 1.44, 3.02], [2.78, 3.73, 3.24], [9.77, 4.78, 10.23], [0.02, 9.6, 3.79], [4.76, 10.3, 9.51], [7.21, 10.42, 6.97], [4.46, 5.64, 6.66], [1.49, 5.97, 0.0], [0.27, 5.24, 6.92], [9.96, 2.48, 8.41], [9.1, 4.03, 3.65], [5.59, 7.03, 9.08], [7.1, 2.22, 0.39], [8.31, 6.47, 8.54], [6.38, 7.34, 1.02], [6.76, 7.43, 6.22], [1.49, 2.19, 9.51], [4.91, 0.26, 3.01], [1.73, 8.72, 6.09], [1.36, 1.79, 1.26], [2.5, 6.47, 4.6], [9.82, 2.31, 0.19], [8.3, 1.28, 5.32], [3.71, 7.76, 0.16], [9.71, 8.14, 6.89], [5.34, 5.3, 0.2], [4.38, 6.75, 2.66], [10.73, 0.03, 6.23], [8.24, 9.59, 4.1], [6.03, 5.17, 4.22]], "Y": [[6.29, 10.84, 4.78], [1.54, 8.4, 10.82], [4.96, 6.9, 4.87], [7.46, 6.13, 10.5], [8.6, 7.56, 5.08], [1.24, 10.77, 2.28], [8.74, 2.6, 2.03], [6.67, 5.45, 7.43], [9.64, 5.9, 2.13], [7.1, 3.3, 4.85], [2.53, 5.64, 2.11], [7.77, 8.54, 7.9], [5.68, 0.62, 8.08], [0.39, 9.25, 7.8], [3.13, 0.78, 10.31], [10.99, 0.79, 10.13], [10.46, 6.21, 8.78], [2.29, 6.31, 6.83], [4.19, 3.33, 6.86], [2.65, 10.93, 5.59], [3.43, 5.82, 9.87], [8.9, 0.83, 7.39], [0.92, 3.74, 0.02], [1.01, 3.0, 7.48]]}}, "density": {"method": "The volume that VASP's r²SCAN+rVV10 gave after the learned potential's quench.", "known_error": "It was 4% from the measured density (root mean square) in 45 oxide glasses and dense films.", "g_per_cm3": 6.79}, "thermal_conductivity": {"method": "Calculated by the harmonic theory of Allen and Feldman, in r²SCAN+rVV10 without spin, by our plane-wave PAW DFT code. That relaxed the cell's atoms again at its volume, to 0.003 eV/Å, and found its force constants by perturbation theory, at 500 eV and Γ. They were interpolated to 4×4×4 wavevectors, with the long-ranged forces of the Born charges. A mode's diffusivity sums its couplings to the others by the heat flux, and we gave that sum's delta function a Gaussian's standard deviation of 1 meV, which is four spacings of the lower half of the modes. The modes have Bose–Einstein statistics, and the structure is frozen at every temperature. Anharmonicity, the long free paths of sound waves, any electrons' heat and a film's interfaces are left out.", "known_error": "It usually reads low, and it failed its check on films. For about 55 bulk oxide glasses at room temperature, it gave a median 0.8 of the measured value, and 0.65 to 1.1 for eight in ten. About a quarter of those were measured as diffusivities, which we multiplied by our own heat capacities. For 19 oxide and nitride films the median was 0.8 too, but that range was 0.5 to 1.6, and it predicted the changes between one laboratory's films no better than assuming none. In–Zn and In–Ga–Zn oxides read 0.45 to 0.75, and no oxide of Hf or Zr could be checked. Other temperatures are nearly unchecked, and the cold values can be much lower still, as Si₃N₄'s was at 100 K.", "cautions": ["Some of these results are doubtful; see the notes after them."], "at_300_k_w_per_m_k": 0.889, "along_x_y_and_z_at_300_k_w_per_m_k": [0.908, 0.868, 0.89], "by_temperature_w_per_m_k": {"100 K": 0.467, "150 K": 0.638, "200 K": 0.755, "250 K": 0.834, "300 K": 0.889, "400 K": 0.953, "500 K": 0.987, "600 K": 1.01}, "notes_on_the_results": {"cautions": ["In this cell, some interpolated modes away from Γ are imaginary, and are left out."]}}, "dielectric_response": {"method": "Perturbation theory in r²SCAN+rVV10 by our DFT code, on a shifted 2×2×2 mesh, with the ions' part from the harmonic modes at Γ. One soft mode can dominate that part in a cell.", "known_error": "These weren't themselves checked against measurements. In 356 oxide cells both constants were a median 2% above those of a method in VASP, whose static constant erred by about 25% against measured oxides. That one was 1.6 to 1.8 times too high for five of nine films with much La or Zr, and only 0.4 to 0.6 of the four highest measured constants, those of Nb₂O₅, SrTa₂O₆, LaLuO₃ and a bismuth borate.", "electronic_dielectric_constant": 4.15, "static_dielectric_constant": 25.3, "mean_born_charges_e": {"Hf": 4.79, "O": -2.47, "Y": 3.78}}, "notes_on_the_results": {"remarks": ["2 of the 6 melts showed Bragg peaks at first, and ended amorphous only when cooled again, faster."]}, "run_times": ["r²SCAN+rVV10 relaxation, perturbation theory with a field and Allen–Feldman sums in our DFT code (99 atoms): 668 s on 16 vCPUs (AMD EPYC)."]}